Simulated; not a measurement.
{"formula": "K2AgPS4", "space_group": "P-1", "property": "refractive index and optical absorption", "method": {"name": "r²SCAN+rVV10 by independent particles, moved to HSE06's gap, without excitons, local fields, phonons or spin–orbit coupling", "program": "dft", "known_error": "In our tests on 54 crystals with direct gaps over 1.2 eV, it missed the refractive index measured below the gap by 3% on average, while Abbe numbers were about a quarter too high, and absorption near the edge was often only half the measured."}, "notes": ["The onsets share the error of HSE06's gap. In our tests on 80 compounds of Cu or Ag, HSE06 missed the measured gap by 0.35 eV on average, and was usually too narrow.", "Coordinates of k are in the reciprocal axes of the conventional cell.", "The remaining notes are on the crystal's structure and ground state.", "r²SCAN+rVV10 puts Cu's and Ag's filled d levels too high, so such a compound's gap is typically 0.6 to 1.1 eV too narrow, and can close."], "structure": {"cell": {"a": 6.52, "b": 6.721, "c": 10.601, "alpha": 95.51, "beta": 106.7, "gamma": 112.8}, "sites": [["K", "2i", 0.0606, 0.0294, 0.3054], ["K", "2i", 0.3578, 0.7266, 0.1034], ["Ag", "2i", 0.2921, 0.6024, 0.4113], ["P", "2i", 0.3658, 0.6476, 0.7402], ["S", "2i", 0.0676, 0.5703, 0.7937], ["S", "2i", 0.3276, 0.36, 0.6266], ["S", "2i", 0.3373, 0.2208, 0.0908], ["S", "2i", 0.3851, 0.8781, 0.6244]], "relaxed_in": "r²SCAN+rVV10", "starting_structure": "a guess, made by putting other elements into another crystal's structure, and relaxing or resizing it with learned potentials"}, "values": {"refractive_index_at_long_wavelengths": 2.08, "electronic_permittivity": 4.32, "refractive_index_at_589_nm": 2.16, "refractive_index_at_589_nm_by_polarisation": {"at 15° from b": 2.11, "nearly perpendicular to the ab plane": 2.17, "at 10° from a": 2.19}, "birefringence_at_long_wavelengths": 0.068, "birefringence_at_589_nm": 0.082, "abbe_number": 19, "onset_of_direct_absorption_at_1_per_μm_eV": 3.61, "onset_above_band_gap_eV": 0.19, "onset_of_direct_absorption_at_10_per_μm_eV": 4.43, "direct_absorption_at_589_nm_per_μm": 0, "efficiency_of_an_ideal_solar_cell_0.5_μm_thick_by_direct_absorption_percent": 0.9}, "ground_state": {"method": "r²SCAN+rVV10", "program": "dft", "energy_above_hull_meV_per_atom": 9, "magnetic_order": "none"}, "notes_on_the_results": {"notes": ["Every transition is moved up by 0.79 eV, which makes the least direct gap 3.47 eV, as in HSE06. The band gap in HSE06 is 3.42 eV, and without phonons nothing is absorbed between the two.", "The transition across r²SCAN+rVV10's least direct gap, at the zone-boundary point k = (0, 0, 0.5), is forbidden or nearly so: its Kane energy 2|p|²/m is under 0.01 eV. The first transition at that point whose mean Kane energy is 1 eV or more lies 1.43 eV higher.", "Some polarisation reaches 1 per μm at 3.56 eV, and at 3.79 eV all of them do, a spread of 0.23 eV. The first polarisation lies at 13° from c and the last at 61° from a, 78° apart.", "Up to 10 eV, the mean ε₂, smoothed by 0.1 eV, has a peak of 6.2 at 8.9 eV."]}, "run_times": {"this_property": ["HSE06 single point (16 atoms, 32 k-points): 12 s on 32 vCPUs (AMD EPYC).", "r²SCAN+rVV10 single point with independent-particle optics (16 atoms, 60 k-points, 139 bands, k·p interpolation between the k-points): 21 s on 16 vCPUs (AMD EPYC).", "r²SCAN+rVV10 single point with independent-particle optics (16 atoms, 60 k-points, 1 k-point for the optics, 33 empty bands): 14 s on 16 vCPUs (AMD EPYC).", "Together these used 16 vCPU-minutes."]}}